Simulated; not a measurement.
{"formula": "Ga4V2O9", "space_group": "P-3c1", "property": "refractive index and optical absorption", "method": {"name": "r²SCAN+U by independent particles, moved to HSE06's gap, without excitons, local fields, phonons or spin–orbit coupling", "program": "dft", "known_error": "We have no test on magnets, and in our tests on 54 other crystals with direct gaps over 1.2 eV, it missed the refractive index measured below the gap by 3% on average."}, "notes": ["The onsets share the error of HSE06's gap. In our tests on seven magnetic oxides of Ti or V, HSE06's gap was 0.9 to 2.2 eV wider than the measured one.", "The remaining notes are on the crystal's structure and ground state.", "In our tests on oxides, the gap in r²SCAN with a U missed measured ones by 0.5 eV on average, and was about as often too wide as too narrow.", "r²SCAN+U can choose the wrong magnetic order, or give one to a crystal that really has none."], "caution": "Some of these results are doubtful; see the notes after them.", "values": {"refractive_index_at_long_wavelengths": 2.0, "electronic_permittivity": 4.02, "refractive_index_at_589_nm": 2.04, "refractive_index_at_589_nm_by_polarisation": {"across c": 2.06, "along c": 2.01}, "birefringence_at_long_wavelengths": 0.05, "birefringence_at_589_nm": 0.059, "abbe_number": null, "onset_of_direct_absorption_at_1_per_μm_eV": 2.86, "onset_above_band_gap_eV": 0.35, "onset_of_direct_absorption_at_10_per_μm_eV": 5.08, "direct_absorption_at_589_nm_per_μm": 0, "efficiency_of_an_ideal_solar_cell_0.5_μm_thick_by_direct_absorption_percent": 3.1}, "structure": {"cell": {"a": 5.019, "c": 13.554}, "sites": [["Ga", "4d", "1/3", "2/3", 0.0218], ["Ga", "4d", "1/3", "2/3", 0.3132], ["V", "4c", 0, 0, 0.146], ["O", "6f", 0.3072, 0, 0.25], ["O", "12g", 0.0292, 0.3674, 0.9174]], "relaxed_in": "r²SCAN+U (U = 1 eV on V)", "starting_structure": "a calculated one from the Alexandria database"}, "ground_state": {"method": "r²SCAN+U", "program": "dft", "energy_above_hull_meV_per_atom": 41, "magnetic_order": "antiferromagnetic"}, "notes_on_the_results": {"notes": ["Every transition is moved up by 1.47 eV, which makes the least direct gap 2.50 eV, as in HSE06. That is also its band gap.", "The transition across r²SCAN+U's least direct gap is forbidden or nearly so: its Kane energy 2|p|²/m is under 0.01 eV. No transition at that point up to 3.0 eV higher has a mean Kane energy of 1 eV.", "Direct absorption that is under 1 per μm, but can still matter in a thick piece, begins at the least direct gap of 2.50 eV.", "Some polarisation reaches 1 per μm at 2.82 eV, but from 4.14 to 4.79 eV none does, and only at 4.87 eV do they all. By axis, it is first reached at 2.84 eV across c and 4.87 eV along c. In between, the strongest absorption falls back to 0.19 per μm, at 3.44 eV.", "Up to 10 eV, the mean ε₂, smoothed, has peaks of 0.13 at 3.0 eV, 0.18 at 3.8 eV and 5.9 at 8.0 eV.", "The mean index rises by 0.0339 from 656 to 486 nm, for an Abbe number of 30.8, which doesn't count, since the crystal absorbs at or near those wavelengths.", "Sunlight (AM1.5G) offers 6.2 mA/cm² above the band gap of 2.50 eV, of which a film 500 nm thick on a mirror, with no reflection at its front, absorbs 1.6. With only the radiative loss of a perfect absorber with that gap, a film's efficiency would be 3.1%. That is as uncertain as the absorption near the edge.", "The shift exceeds the gap that it corrects, so the strength of the absorption near the edge is uncertain. Where that absorption is strong, the index is uncertain too, even at long wavelengths. In a magnet one shift for all transitions is crude, and those within an ion's own shell, which colour many such crystals, are missing.", "The order of its spins splits polarisations that the given structure makes alike, so the spread of the onsets is unsure, and the birefringence may owe something to that order.", "A weaker band lies below the main absorption, and the onset at 1 per μm may be either's."]}, "run_times": {"this_property": ["HSE06 single point with band energies (60 atoms, 12 k-points, bands at 6 k-points, spin-polarised): 2.3 min on 32 vCPUs (AMD EPYC).", "r²SCAN+U single point with independent-particle optics, 2 runs (60 atoms, 72 k-points, spin-polarised): 3.3 min (1 k-point for the optics, 112 empty bands) and 94 min (184 empty bands) on 16 vCPUs (AMD EPYC).", "Together these used 27 vCPU-hours."]}}